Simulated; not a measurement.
{"formula": "NiCu6Zn12", "space_group": "R-3", "property": "plasma frequency and Fermi velocity", "method": {"name": "r²SCAN", "program": "The DFT code and BoltzTraP2 26.3.1", "known_error": "In our tests on 28 metals, its plasma frequencies missed the measured ones by 13% in the median and were mostly too high, most of all in the magnets Fe and FeSn, at 1.7 and 2.6 times the measured."}, "notes": ["The sums over the Fermi surface are at 300 K, without spin–orbit coupling. The plasma frequency is Drude's, unscreened. All electrons are taken to have one mean free path λ, which isn't calculated. Correlations that make electrons heavier are left out."], "caution": "Some of these results are doubtful; see the notes after them.", "structure": {"cell": {"a": 8.89, "c": 10.862}, "sites": [["Ni", "3a", 0, 0, 0], ["Cu", "18f", 0.0247, 0.4346, 0.7029], ["Zn", "18f", 0.0333, 0.1848, 0.8171], ["Zn", "18f", 0.061, 0.8477, 0.4116]], "relaxed_in": "r²SCAN", "starting_structure": "a calculated one from the Alexandria database"}, "values": {"plasma_frequency_eV": 5.71, "rms_fermi_velocity_1e5_m_per_s": 7.45, "resistivity_times_mean_free_path_1e-16_ohm_m2": 11.9, "lowest_plasma_frequency_eV": 5.65, "highest_plasma_frequency_eV": 5.74, "resistivity_times_mean_free_path_along_best_axis_1e-16_ohm_m2": 11.7, "resistivity_times_mean_free_path_along_worst_axis_1e-16_ohm_m2": 12.3}, "ground_state": {"method": "r²SCAN", "program": "dft", "energy_above_hull_meV_per_atom": 33, "magnetic_order": "none"}, "notes_on_the_results": {"notes": ["The plasma frequency is 5.74 eV in the ab plane and 5.65 along c, with a root mean square of 5.71. On their own k-mesh, these sums have 0.29 states per eV and atom at the Fermi level.", "The resistivity times λ is 11.7 × 10⁻¹⁶ Ω m² in the ab plane and 12.3 along c, with a harmonic mean of 11.9.", "A check of the slopes at some points suggests that the interpolation makes the plasma frequency about 4% too low."]}, "run_times": {"this_property": ["r²SCAN single point with band energies, 28 runs (19 atoms, 196 k-points): from 14 s (bands at 59 k-points) to 2.3 min (bands at 842 k-points) on 16 vCPUs, summing to 35 min.", "BoltzTraP2, band interpolation and Boltzmann transport, 4 runs (19 atoms, 11 bands): from 6 s (59 irreducible k-points) to 12 s (1,136 irreducible k-points) on 4 vCPUs (Intel Xeon), summing to 35 s.", "BoltzTraP2, band interpolation and Boltzmann transport, 2 runs (19 atoms, 11 bands): 47 s (3,566 irreducible k-points) and 9.1 min (10,946 irreducible k-points) on 32 vCPUs.", "Together these used 15 vCPU-hours."]}}